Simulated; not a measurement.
{"formula": "SbAs2", "space_group": "C2/m", "property": "plasma frequency and Fermi velocity", "method": {"name": "r²SCAN+rVV10", "program": "The DFT code and BoltzTraP2 26.3.1", "known_error": "In our tests on 28 metals, its plasma frequencies missed the measured ones by 13% in the median and were mostly too high, most of all in the magnets Fe and FeSn, at 1.7 and 2.6 times the measured."}, "caution": "Some of these results are doubtful; see the notes after them.", "values": {"plasma_frequency_eV": null, "rms_fermi_velocity_1e5_m_per_s": null, "resistivity_times_mean_free_path_1e-16_ohm_m2": null}, "structure": {"cell": {"a": 13.32, "b": 3.976, "c": 5.908, "beta": 107.08}, "sites": [["Sb", "4i", 0.1703, 0, 0.4551], ["As", "4i", 0.1515, 0, 0.9024], ["As", "4i", 0.4757, 0, 0.1866]], "relaxed_in": "r²SCAN+rVV10", "starting_structure": "a calculated one from the Alexandria database"}, "ground_state": {"method": "r²SCAN+rVV10", "program": "dft", "energy_above_hull_meV_per_atom": 43, "magnetic_order": "none"}, "notes_on_the_results": {"notes": ["The sums over the Fermi surface are at 300 K, without spin–orbit coupling. The plasma frequency is Drude's, unscreened. All electrons are taken to have one mean free path λ, which isn't calculated. Correlations that make electrons heavier are left out. The figures below failed a check, so they are only a guide, and aren't given as values.", "The plasma frequency is 1.92 eV at 5° from c, 1.68 along b and 1.37 at 5° from the normal to the bc plane, with a root mean square of 1.67. The root-mean-square velocity is 6.31 × 10⁵ m/s. On their own k-mesh, these sums have 0.067 states per eV and atom at the Fermi level.", "The resistivity times λ is 88.9 × 10⁻¹⁶ Ω m² at 7° from c, 122 along b and 169 at 7° from the normal to the bc plane, with a harmonic mean of 118.", "These figures aren't quite converged: between the two densest k-meshes that were used, the lowest, the middle and the highest plasma frequency differ by 0.05, 0.07 and 0.04 eV, and their root mean square by 3%.", "These figures fail our check of the slopes at some points, where the interpolated ones are about 6% too shallow."]}, "run_times": {"this_property": ["r²SCAN+rVV10 single point with band energies, 12 runs (6 atoms, 336 k-points): from 9 s (bands at 146 k-points) to 33 s (bands at 2,852 k-points) on 16 vCPUs (AMD EPYC), summing to 3.4 min.", "BoltzTraP2, band interpolation and Boltzmann transport, 4 runs (6 atoms, 4 bands): from 4 s (146 irreducible k-points) to 56 s (3,007 irreducible k-points) on 4 vCPUs (AMD EPYC), summing to 72 s.", "BoltzTraP2, band interpolation and Boltzmann transport (6 atoms, 4 bands, 8,555 irreducible k-points): 3.3 min on 32 vCPUs (AMD EPYC).", "Together these used 2.7 vCPU-hours."]}}